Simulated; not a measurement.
{"material": "amorphous SiO₂/largely crystalline HfO₂ with an oxide layer of 75% Ra and 25% Dy", "family": "dipole layers between amorphous silica and largely crystalline hafnia", "design": {"dopant": "Ra", "codopant": "Dy", "share": 25}, "added_cations_1e14_per_cm2": {"Dy": 1.81, "Ra": 5.44}, "method": "Learned potentials made this structure. NEP89 quenched the two films, and PET-MAD relaxed them, and then, with every mass set to 25 u, melted the middle of the stack at 5000 K, held it at 3200 K for 4.5 ps, cooled it to 1400 K in 9 ps and then to 100 K, and relaxed it. r²SCAN in our DFT code at 500 eV (PAW, Γ point, dipole correction) then relaxed it for up to 12 steps, towards 0.12 eV/Å. Atoms tagged 0 stayed where the potentials put them, and those tagged 2 moved as one body. The undoped stacks' and crystalline oxides' values were calculated beforehand in our DFT code, with the same PAW files. A threshold shift is the vacuum step of a blank, which is the same stack with a layer of HfO₂, less this stack's. The learned potential is poor for open 4f shells, so it melted Y in place of Dy, and only the DFT relaxation tells the two apart. There Dy is trivalent, with its 4f electrons held in the core, so their levels are left out of the gap.", "check_against_measurements": "This method missed its check: for six elements, differences between mean shifts were 0.32 V off, where 0.25 was allowed and predicting no change gives 0.44. That supports a large change's direction, and not its size. The other quantities are unchecked. Measured with Dy alone, in other stacks: about −0.25 V from a 1 nm cap, of which an unknown share reached the interface (Van Elshocht et al., Journal of Vacuum Science and Technology B 27, 209, 2009). No measured shift was compared for Ra.", "limits": "There is no silicon channel, gate metal or fixed charge, and the layer was put at the interface by hand. The potentials have no explicit long-range electrostatics. PET-MAD's energies favour large dipoles more than r²SCAN's do, so it probably exaggerates differences between layers. The slab's free faces can set its gap. The melt's height is fixed by an assumed volume for each oxide, which the added thickness mostly repeats.", "note": "This is one small glass. Its step scatters from glass to glass by 0.6 to 1.2 V, depending on the layer, so only the mean of many is a prediction. A state's shares are as our DFT code divides it among the atoms, and another division would give other shares.", "caution": "Some of these results are doubtful; see the notes after them.", "zero_of_the_shifts": "The blank only adds HfO₂ to HfO₂, which should shift nothing, yet its vacuum step lies 0.26 ± 0.05 V from that of the stack with no layer, for an unknown cause. So the zero of these shifts is unsure by about that much, and those from the blank were mostly more negative than the measured ones.", "threshold_shift_of_all_cells_V": {"mean": -1.025, "standard_error": 0.08, "cells": 124, "mean_from_the_stack_with_no_layer": -0.768}, "r2SCAN": {"vacuum_step_hafnia_less_silica_eV": -0.044, "slab_gap_eV": 2.987, "highest_filled_state_shares": {"O": 0.87, "Si": 0.0, "Hf": 0.01, "Ra": 0.13, "Dy": 0.0}, "lowest_empty_state_shares": {"O": 0.66, "Si": 0.28, "Hf": 0.01, "Ra": 0.04, "Dy": 0.01}, "threshold_shift_V": -0.69, "largest_force_left_eV_per_angstrom": 0.306, "dopants": {"Dy": {"effective_coordination_number": 5.46, "oxygen_bond_angstrom": 2.266, "share_of_its_oxygens_on_Si": 0.18, "share_of_its_oxygens_on_Hf": 0.73}, "Ra": {"effective_coordination_number": 5.48, "oxygen_bond_angstrom": 2.77, "share_of_its_oxygens_on_Si": 0.26, "share_of_its_oxygens_on_Hf": 0.7}}, "Si_O_Si_bridges": 44, "oxygens_on_one_Si": 7, "O_O_bonds": 0}, "structure_from_the_learned_potentials": {"cell_angstrom": [10.5, 10.5, 30.0], "elements": "O O Si O O O O O O O Si O O O Si Si O O Si Si O O Si Si O O Si O Si Si O Si Si Si Si Si O Si Si O Si O Si O O O O O Si O O O O O O Si O O O O O O O Si O O Si O O O O O O Hf Hf Hf O O O Hf O O O O O Hf O O O Hf Hf Hf O O O Hf O O O O O Hf O O O O O O O Hf O O O O Hf O Hf O O Hf Hf O O O Hf O O O O O Hf O Hf Hf Hf Hf O Hf O O O Hf O Hf Ra O O Dy O O Ra Ra O O O Dy Ra O Ra Ra O", "tags": "10100010110100101111011010000011100011111111101011110000100000100001011122112221211122111112122221211212212122121111121221112222222111121112222111111111111111111", "positions_angstrom": [[8.441, 8.624, 10.168], [10.096, 2.97, 6.157], [1.064, 9.88, 11.324], [10.276, 7.886, 8.28], [8.275, 9.634, 7.637], [0.673, 5.413, 7.399], [8.062, 4.709, 10.671], [6.567, 9.819, 5.492], [1.056, 6.268, 9.863], [1.684, 0.61, 12.153], [7.968, 6.648, 6.506], [7.176, 0.244, 20.777], [10.433, 0.871, 7.702], [6.603, 4.826, 8.498], [7.294, 8.677, 14.443], [10.237, 1.318, 6.147], [6.245, 7.406, 14.101], [4.239, 3.914, 13.282], [7.667, 1.888, 11.007], [2.262, 5.473, 10.563], [8.426, 7.992, 5.65], [6.359, 2.978, 11.844], [5.395, 6.981, 12.814], [3.906, 7.888, 8.056], [3.494, 6.49, 10.737], [9.047, 0.356, 5.523], [1.273, 0.52, 8.533], [5.052, 3.951, 6.677], [8.095, 9.594, 6.024], [8.754, 8.41, 8.589], [7.926, 4.472, 13.47], [3.594, 8.094, 10.935], [3.137, 2.702, 9.726], [2.573, 0.771, 5.993], [4.541, 2.48, 7.128], [5.128, 10.182, 6.157], [2.202, 8.679, 11.554], [4.785, 2.637, 12.411], [8.435, 9.546, 11.516], [4.77, 1.33, 13.312], [7.229, 4.603, 12.081], [6.342, 9.8, 15.192], [3.072, 5.052, 13.382], [2.666, 4.238, 9.644], [2.037, 4.955, 12.107], [2.347, 10.496, 7.428], [8.969, 2.246, 11.762], [4.578, 6.407, 7.907], [7.939, 4.003, 9.185], [3.736, 2.44, 11.206], [7.765, 9.027, 12.887], [7.436, 2.475, 9.51], [7.896, 7.128, 8.075], [5.435, 1.147, 6.839], [3.135, 2.264, 6.331], [9.962, 4.317, 7.12], [7.446, 0.298, 11.071], [4.354, 2.448, 8.734], [2.32, 7.533, 7.818], [6.473, 6.124, 6.149], [8.878, 5.3, 6.396], [1.109, 0.936, 5.312], [3.999, 8.663, 9.49], [0.96, 6.769, 8.293], [9.624, 3.639, 8.566], [4.681, 8.892, 7.043], [5.628, 5.337, 7.3], [1.87, 1.805, 9.335], [3.78, 10.468, 5.233], [10.034, 9.711, 11.861], [6.076, 5.769, 11.99], [0.954, 9.976, 9.712], [5.827, 5.688, 22.756], [7.082, 2.186, 24.337], [8.697, 3.836, 19.228], [6.093, 2.167, 20.634], [8.55, 5.69, 22.943], [5.828, 2.187, 22.755], [5.79, 0.437, 24.712], [5.428, 9.605, 17.073], [5.788, 7.443, 24.712], [9.959, 2.093, 19.006], [4.847, 2.113, 19.112], [4.92, 5.651, 18.979], [0.535, 3.939, 24.704], [9.666, 7.438, 23.23], [7.261, 4.167, 20.592], [9.905, 7.496, 21.097], [7.47, 2.133, 19.073], [3.448, 0.465, 19.392], [8.58, 0.442, 19.377], [7.084, 9.185, 24.337], [10.175, 3.872, 21.041], [3.302, 2.189, 22.952], [5.83, 9.183, 22.754], [9.664, 3.938, 23.229], [0.536, 0.438, 24.705], [7.84, 4.416, 17.545], [8.552, 9.187, 22.944], [4.721, 3.909, 21.064], [9.74, 2.088, 15.741], [4.414, 7.441, 23.242], [4.627, 7.784, 16.705], [8.231, 7.436, 24.76], [2.976, 3.938, 24.764], [7.068, 7.436, 20.138], [5.788, 3.941, 24.712], [2.158, 5.066, 19.591], [8.229, 3.938, 24.756], [1.827, 9.187, 24.337], [9.957, 5.456, 18.986], [0.534, 7.438, 24.705], [7.291, 10.077, 17.948], [4.838, 9.206, 19.076], [5.979, 5.793, 20.666], [4.674, 0.449, 21.083], [0.724, 2.027, 20.64], [0.578, 5.682, 22.748], [2.043, 1.82, 14.772], [1.828, 5.686, 24.336], [7.083, 5.688, 24.337], [1.928, 0.39, 20.897], [4.68, 7.425, 21.143], [9.872, 0.48, 21.08], [9.665, 0.439, 23.231], [3.3, 9.191, 22.952], [2.976, 0.439, 24.767], [3.3, 5.69, 22.95], [0.575, 2.186, 22.75], [8.231, 0.437, 24.759], [4.416, 0.439, 23.243], [9.97, 9.508, 18.929], [2.913, 0.553, 13.732], [0.776, 9.18, 20.536], [5.99, 9.045, 20.698], [4.416, 3.941, 23.24], [2.193, 5.26, 14.684], [3.696, 3.855, 19.149], [2.248, 2.286, 19.256], [0.577, 9.184, 22.75], [8.548, 2.188, 22.943], [1.829, 2.188, 24.336], [2.974, 7.438, 24.765], [0.572, 5.859, 20.639], [5.695, 5.272, 16.354], [3.665, 4.04, 17.21], [2.173, 9.434, 18.902], [3.225, 7.386, 18.907], [2.484, 9.428, 14.728], [1.846, 7.467, 20.573], [0.904, 0.22, 16.637], [1.116, 4.342, 16.936], [8.441, 8.194, 15.408], [3.981, 6.436, 13.494], [1.869, 6.96, 17.175], [2.861, 7.445, 15.43], [7.403, 1.96, 16.164], [4.866, 8.259, 11.95], [10.425, 3.139, 13.48], [8.69, 7.504, 17.894], [3.965, 0.346, 17.252]]}, "structure_after_r2SCAN": {"cell_angstrom": [10.5, 10.5, 30.0], "elements": "O O Si O O O O O O O Si O O O Si Si O O Si Si O O Si Si O O Si O Si Si O Si Si Si Si Si O Si Si O Si O Si O O O O O Si O O O O O O Si O O O O O O O Si O O Si O O O O O O Hf Hf Hf O O O Hf O O O O O Hf O O O Hf Hf Hf O O O Hf O O O O O Hf O O O O O O O Hf O O O O Hf O Hf O O Hf Hf O O O Hf O O O O O Hf O Hf Hf Hf Hf O Hf O O O Hf O Hf Ra O O Dy O O Ra Ra O O O Dy Ra O Ra Ra O", "tags": "10100010110100101111011010000011100011111111101011110000100000100001011122112221211122111112122221211212212122121111121221112222222111121112222111111111111111111", "positions_angstrom": [[8.467, 8.649, 10.15], [10.096, 2.97, 6.157], [1.144, 9.858, 11.326], [10.276, 7.886, 8.28], [8.275, 9.634, 7.637], [0.673, 5.413, 7.399], [8.09, 4.71, 10.652], [6.567, 9.819, 5.492], [1.054, 6.251, 9.853], [1.797, 0.554, 12.166], [7.968, 6.648, 6.506], [7.867, 0.051, 20.746], [10.433, 0.871, 7.702], [6.603, 4.826, 8.498], [7.451, 8.425, 14.399], [10.237, 1.318, 6.147], [6.205, 7.374, 14.009], [4.304, 3.862, 13.232], [7.774, 1.886, 11.028], [2.266, 5.446, 10.548], [8.426, 7.992, 5.65], [6.427, 2.95, 11.816], [5.408, 6.926, 12.711], [3.906, 7.888, 8.056], [3.511, 6.464, 10.637], [9.047, 0.356, 5.523], [1.273, 0.52, 8.533], [5.052, 3.951, 6.677], [8.095, 9.594, 6.024], [8.754, 8.41, 8.589], [7.892, 4.482, 13.492], [3.62, 8.058, 10.891], [3.14, 2.694, 9.731], [2.573, 0.771, 5.993], [4.541, 2.48, 7.128], [5.128, 10.182, 6.157], [2.235, 8.619, 11.519], [4.853, 2.591, 12.375], [8.533, 9.498, 11.544], [4.904, 1.249, 13.216], [7.263, 4.566, 12.065], [6.763, 9.68, 15.169], [3.124, 4.988, 13.345], [2.658, 4.221, 9.606], [2.076, 4.899, 12.074], [2.347, 10.496, 7.428], [9.088, 2.349, 11.697], [4.578, 6.407, 7.907], [7.945, 3.976, 9.199], [3.786, 2.408, 11.176], [7.964, 8.793, 12.868], [7.472, 2.436, 9.512], [7.896, 7.128, 8.075], [5.435, 1.147, 6.839], [3.135, 2.264, 6.331], [9.962, 4.317, 7.12], [7.562, 0.296, 11.218], [4.354, 2.448, 8.734], [2.32, 7.533, 7.818], [6.473, 6.124, 6.149], [8.878, 5.3, 6.396], [1.109, 0.936, 5.312], [4.006, 8.686, 9.462], [0.96, 6.769, 8.293], [9.624, 3.639, 8.566], [4.681, 8.892, 7.043], [5.628, 5.337, 7.3], [1.872, 1.807, 9.317], [3.78, 10.468, 5.233], [10.126, 9.669, 11.855], [6.106, 5.721, 11.902], [0.997, 9.971, 9.709], [6.55, 5.498, 22.677], [7.805, 1.996, 24.258], [9.366, 3.65, 19.136], [6.756, 2.004, 20.566], [9.274, 5.501, 22.863], [6.551, 1.997, 22.676], [6.513, 0.248, 24.633], [5.997, 9.328, 17.093], [6.512, 7.253, 24.632], [10.648, 1.902, 18.913], [5.534, 1.952, 19.024], [5.623, 5.495, 18.905], [1.258, 3.749, 24.624], [10.39, 7.249, 23.151], [7.958, 3.993, 20.519], [10.615, 7.296, 21.004], [8.141, 1.944, 19.025], [4.1, 0.304, 19.335], [9.219, 0.237, 19.316], [7.807, 8.995, 24.258], [10.887, 3.676, 20.992], [4.026, 2.0, 22.872], [6.554, 8.994, 22.674], [10.388, 3.749, 23.15], [1.259, 0.248, 24.625], [8.534, 4.316, 17.504], [9.275, 8.998, 22.864], [5.416, 3.722, 20.984], [9.888, 1.706, 15.792], [5.138, 7.252, 23.162], [5.007, 7.62, 16.68], [8.955, 7.247, 24.681], [3.7, 3.749, 24.684], [7.767, 7.256, 20.023], [6.512, 3.751, 24.633], [2.898, 4.933, 19.478], [8.953, 3.749, 24.676], [2.55, 8.998, 24.258], [10.675, 5.219, 18.949], [1.258, 7.249, 24.625], [7.859, 9.812, 17.987], [5.418, 8.978, 19.063], [6.68, 5.627, 20.574], [5.361, 0.288, 21.0], [1.403, 1.857, 20.55], [1.301, 5.493, 22.668], [2.307, 1.785, 14.754], [2.552, 5.497, 24.257], [7.807, 5.499, 24.258], [2.61, 0.228, 20.832], [5.409, 7.234, 21.089], [10.555, 0.314, 21.004], [10.388, 0.25, 23.152], [4.023, 9.001, 22.872], [3.699, 0.25, 24.687], [4.024, 5.5, 22.871], [1.298, 1.997, 22.67], [8.954, 0.248, 24.68], [5.139, 0.25, 23.163], [10.618, 9.333, 18.881], [3.079, 0.459, 13.718], [1.456, 9.003, 20.444], [6.684, 8.85, 20.598], [5.14, 3.751, 23.161], [2.284, 5.189, 14.664], [4.443, 3.729, 18.982], [2.932, 2.139, 19.161], [1.3, 8.994, 22.67], [9.271, 1.998, 22.864], [2.552, 1.998, 24.256], [3.698, 7.249, 24.685], [1.293, 5.667, 20.56], [6.536, 5.362, 16.094], [4.411, 3.947, 17.06], [2.817, 9.275, 18.832], [3.847, 7.151, 18.804], [2.737, 9.342, 14.75], [2.545, 7.298, 20.517], [1.304, 0.204, 16.766], [1.754, 4.047, 16.965], [8.389, 7.608, 15.368], [3.997, 6.385, 13.356], [2.265, 6.839, 17.205], [3.206, 7.351, 15.462], [7.494, 1.798, 16.335], [4.927, 8.217, 11.844], [10.48, 2.997, 13.707], [9.516, 7.242, 17.791], [4.681, 0.192, 17.22]]}, "notes_on_the_results": {"known_limit": "Where our DFT code holds a lanthanide's 4f shell in the core, it uses pslibrary's PAW files with an added f projector. That projector was set by agreement with VASP, so a repeat in VASP isn't wholly independent. "}, "run_times": ["melt and quench of 2 cells with the learned potential PET-MAD, 64 runs (161 atoms): 2,037 to 5,938 s each on 4 vCPUs (AMD EPYC, Intel Xeon).", "r²SCAN relaxation in our DFT code, 127 runs (161 atoms): 320 to 2,757 s each on 16 vCPUs (AMD EPYC, Intel Xeon).", "HSE06 single point in our DFT code, 4 runs (161 atoms): 553 to 1,303 s each on 16 vCPUs (AMD EPYC, Intel Xeon)."]}